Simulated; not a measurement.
{"formula": "C15H11NO2", "space_group": "P2_1", "property": "effective masses", "method": {"name": "r²SCAN+rVV10 without spin–orbit coupling or phonons, as the bare bands' conductivity masses, averaged over each edge's carriers at 300 K", "program": "The DFT code and BoltzTraP2 26.3.1"}, "notes": ["A carrier's mass is the harmonic mean over directions.", "The distance to the next band is the least at one k-point, among the states within 0.1 eV of the edge.", "A density-of-states mass gives the effective density of states at 300 K, and can lie under the conductivity mass where a band isn't parabolic.", "Values are capped at 50 mₑ. A heavier mass is only rough, and the interpolation's noise can make it far too light.", "Coordinates of k are in the reciprocal axes of the conventional cell."], "caution": "The crystal's structure or ground state is in some doubt; see the notes after the results.", "values": {"electron_mass_mₑ": 4.7, "electron_masses_by_direction_mₑ": {"along a": 2.8, "along b": 3.6, "normal to the ab plane": "over 50"}, "electron_density_of_states_mass_mₑ": 3.5, "effective_density_of_conduction_states_at_300_K_per_cm3": 1.7e+20, "conduction_bottom_at": "zone-boundary point k = (0.5, 0, 0)", "distance_to_the_next_conduction_band_eV": 0.09, "hole_mass_mₑ": 20, "hole_masses_by_direction_mₑ": {"along b": 8.8, "along a": 32, "normal to the ab plane": "over 50"}, "hole_density_of_states_mass_mₑ": 15, "effective_density_of_valence_states_at_300_K_per_cm3": 1.4e+21, "valence_top_at": "near k = (0.47, 0.33, 0.33)", "distance_to_the_next_valence_band_eV": 0.0}, "structure": {"cell": {"a": 6.464, "b": 4.823, "c": 17.739, "beta": 97.37}, "sites": [["C", "2a", 0.033, 0.0023, 0.0896], ["C", "2a", 0.0404, 0.678, 0.3814], ["C", "2a", 0.0683, 0.1366, 0.8336], ["C", "2a", 0.0842, 0.821, 0.1507], ["C", "2a", 0.0921, 0.8803, 0.4363], ["C", "2a", 0.1292, 0.3703, 0.2758], ["C", "2a", 0.1617, 0.5, 0.9547], ["C", "2a", 0.185, 0.5945, 0.334], ["C", "2a", 0.2408, 0.7914, 0.7797], ["C", "2a", 0.2656, 0.1339, 0.8777], ["C", "2a", 0.2892, 1.002, 0.4444], ["C", "2a", 0.314, 0.3142, 0.9382], ["C", "2a", 0.3811, 0.7189, 0.3419], ["C", "2a", 0.3881, 0.9206, 0.8469], ["C", "2a", 0.4333, 0.9224, 0.3966], ["H", "2a", -0.0213, 0.9443, 0.4729], ["H", "2a", 0.1136, 0.0838, 0.6248], ["H", "2a", 0.0938, 0.177, 0.3036], ["H", "2a", 0.1492, 0.1503, 0.0768], ["H", "2a", 0.1916, 0.6409, 1.0023], ["H", "2a", 0.2368, 0.8295, 0.1838], ["H", "2a", 0.2581, 0.331, 0.243], ["H", "2a", 0.3297, 0.1612, 0.4868], ["H", "2a", 0.4666, 0.3084, 0.9717], ["H", "2a", 0.415, 0.5216, 0.5992], ["H", "2a", 0.4936, 0.6599, 0.3043], ["O", "2a", 0.2823, 0.6023, 0.7392], ["O", "2a", 0.4332, 0.3469, 0.1346], ["N", "2a", 0.0569, 0.9349, 0.7764]], "relaxed_in": "r²SCAN+rVV10", "starting_structure": "a measured one from the Crystallography Open Database"}, "ground_state": {"method": "r²SCAN+rVV10", "program": "dft", "energy_above_hull_meV_per_atom": 210, "magnetic_order": "none"}, "notes_on_the_results": {"notes": ["Electrons, whose edge lies at the zone-boundary point k = (0.5, 0, 0): 2.79 mₑ along a, 3.57 along b and 30000 normal to the ab plane, with a harmonic mean of 4.69. Their density-of-states mass, with all bands and valleys, is 3.54 mₑ. At the edge's own wavevector, the next band lies 0.14 eV higher. Among the states within 0.1 eV of the edge, that vertical distance falls to about 0.09 eV.", "Holes, whose edge lies at a point near k = (0.47, 0.33, 0.33): 8.83 mₑ along b, 31.7 along a and 440 normal to the ab plane, with a harmonic mean of 20.4. Their density-of-states mass, with all bands and valleys, is 14.8 mₑ. At the edge's own wavevector, the next band lies 0.03 eV lower. Among the states within 0.1 eV of the edge, that vertical distance falls to zero.", "The remaining notes are on the crystal's structure and ground state.", "Its volume ends 5% smaller than in the measured structure from which it began. The calculation leaves out thermal and zero-point expansion.", "In our tests on crystals of molecules, so narrow a gap in r²SCAN+rVV10 was typically 25 to 40% narrower than HSE06's, which may itself be too narrow."], "on_the_method": {"known_error": "We have no test on crystals of molecules or on bands as narrow as its electrons' and holes', whose masses depend strongly on the functional, and whose real carriers often hop as small polarons."}}, "run_times": {"this_property": ["r²SCAN+rVV10 single point with band energies, 5 runs (58 atoms, 18 k-points): from 13 s (bands at 1 k-point) to 3.2 min (bands at 320 k-points) on 16 vCPUs, summing to 7.3 min.", "BoltzTraP2, band interpolation and Boltzmann transport (58 atoms, 8 bands, 158 irreducible k-points): 3 s on 4 vCPUs (AMD EPYC).", "Together these used 1.9 vCPU-hours."]}}